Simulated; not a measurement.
{"formula": "Zn3Ga6Sn", "space_group": "Cmc2_1", "property": "Bader charges", "method": {"name": "r²SCAN, with Bader's analysis of the density", "program": "our DFT code", "known_error": "In our tests on over 100 crystals, our DFT code's and VASP's mean charges of an element differed by 0.01 e in the median, and by about 0.3 e at most, in perchlorates, where our DFT code's match a calculation with all the electrons."}, "notes": ["Sites are numbered by element in the order of the structure's list, and are given only where an element's atoms differ by 0.05 e or more.", "A Bader charge is not an oxidation state: in a salt it's usually smaller, and in an alloy it also counts how the atoms share the space.", "Our own script averages the atoms' charges, and gives any maximum of the density on a bond between two like atoms of a non-metal or metalloid to those atoms.", "Electrons between the atoms, as in an electride, count as an atom's unless the density has a maximum there.", "The values leave out spin–orbit coupling.", "The remaining notes are on the crystal's structure and ground state.", "r²SCAN puts grey tin, the reference for Sn, about 0.1 eV per atom too far below white tin, the metal (against the real difference in Mehl et al., arXiv:2010.07168). So a metal's formation energy can be about 0.1 eV too high for each Sn atom, as our fit to measured intermetallics also finds, with a wide scatter. That changes its energy above the hull only where elemental Sn is a competing phase."], "caution": "The crystal's structure or ground state is in some doubt; see the notes after the results.", "values": {"mean_charges_e": {"Zn": 0.04, "Ga": -0.03, "Sn": 0.05}, "charges_of_unlike_sites_e": {"Ga1": -0.05, "Ga2": 0.02, "Ga3": -0.05, "Ga4": -0.02}, "mean_basin_volumes_Å3": {"Zn": 16.2, "Ga": 18.8, "Sn": 25.8}}, "structure": {"cell": {"a": 7.666, "b": 12.21, "c": 8.002}, "sites": [["Zn", "4a", 0, -0.0101, 0], ["Zn", "8b", 0.1813, 0.407, 0.0532], ["Ga", "4a", 0, 0.2145, 0.0438], ["Ga", "4a", 0, 0.4707, 0.3294], ["Ga", "8b", 0.1895, 0.0623, 0.2448], ["Ga", "8b", 0.2397, 0.2282, 0.8014], ["Sn", "4a", 0, 0.2866, 0.5528]], "relaxed_in": "r²SCAN", "starting_structure": "a calculated one from the Alexandria database"}, "ground_state": {"method": "r²SCAN", "program": "our DFT code", "energy_above_hull_meV_per_atom": 112, "magnetic_order": "none"}, "notes_on_the_results": {"notes": ["The remaining notes are on the crystal's structure and ground state.", "The crystal's relaxation moved far from the starting structure."]}, "run_times": {"this_property": ["Our DFT code, r²SCAN single point with Bader charges (20 atoms, 240 k-points): 63 s on 16 vCPUs (Intel Xeon)."]}}